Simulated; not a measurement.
{"formula": "Ra3Yb4O9", "space_group": "R32", "property": "electric field gradients and quadrupole couplings", "method": {"name": "r²SCAN", "program": "dft", "known_error": "In our tests on 74 crystals, none a known magnet or with a U, 83 quadrupole couplings lay typically 10% from the measured ones, but small ones can be far off, and in four salts with nearly degenerate d orbitals Fe's Mössbauer splittings were mostly 1.6 to 3 times too large."}, "notes": ["The gradients are for atoms at rest. Vzz is the tensor's principal value of largest size. A coupling is the size of eQVzz/h, for the isotope's tabulated quadrupole moment Q (Stone, IAEA, INDC(NDS)-0833, 2021). A site's number counts its element's sites in the structure's order.", "Spin–orbit coupling is left out, which can move the gradients at and beside Yb. In our tests it moved some heavy elements' by next to nothing, and Bi's in Bi₂Se₃ by over half.", "We haven't compared a gradient at Ra1 and Ra2 with measurement, so the known error doesn't cover it.", "The remaining notes are on the crystal's structure and ground state.", "Nearly all the compounds of Ra from which the hull is built are copies of like elements' compounds, so a missing competing phase is likelier than usual.", "r²SCAN binds trivalent Yb too weakly, by about 0.6 eV for each Yb atom beyond its usual error, and divalent YbCl₂ by 0.4, in our tests against measurement. It also puts Yb's filled 4f levels too high, which narrows the gap of a compound of divalent Yb or closes it.", "Beside the open 4f shell of trivalent Ce, Eu or Yb, the gap in r²SCAN usually opens at the 4f levels, and was 4 to 8 times too narrow in our tests on five oxides.", "r²SCAN can choose the wrong magnetic order, or give one to a crystal that really has none."], "caution": "Some of these results are doubtful; see the notes after them.", "values": {"sites": {"Ra1": {"Vzz_1e21_V_per_m2": 22.5, "asymmetry": 0.01}, "Ra2": {"Vzz_1e21_V_per_m2": 31.8, "asymmetry": 0.02}, "Yb1": {"Vzz_1e21_V_per_m2": null}, "Yb2": {"Vzz_1e21_V_per_m2": null}, "O1": {"Vzz_1e21_V_per_m2": -1.85, "asymmetry": 0.48, "isotope": "17O", "quadrupole_coupling_size_MHz": 1.14, "highest_NQR_line_MHz": 0.329}, "O2": {"Vzz_1e21_V_per_m2": -1.92, "asymmetry": 0.35, "isotope": "17O", "quadrupole_coupling_size_MHz": 1.19, "highest_NQR_line_MHz": 0.349}}}, "structure": {"cell": {"a": 6.077, "c": 25.164}, "sites": [["Ra", "3a", 0, 0, 0], ["Ra", "6c", 0, 0, 0.4199], ["Yb", "6c", 0, 0, 0.1579], ["Yb", "6c", 0, 0, 0.2816], ["O", "9d", 0.4932, 0, 0], ["O", "18f", 0.0117, 0.5107, 0.4437]], "relaxed_in": "r²SCAN", "starting_structure": "a guess, made by putting other elements into another crystal's structure, with its cell estimated from like compounds, by learned potentials and a fit to DFT's volumes"}, "ground_state": {"method": "r²SCAN", "program": "dft", "energy_above_hull_meV_per_atom": 0, "magnetic_order": "ferromagnetic", "kind_of_order_is_decided_in_this_method": false}, "notes_on_the_results": {"notes": ["In 10²¹ V/m², Vzz comes out as −16.8 (asymmetry 0.24) at Yb1 and −11.5 (asymmetry 0.30) at Yb2. That isn't given as a value, since the f shell may be partly filled, and this calculation can't be relied on for which of its orbitals are filled.", "By Löwdin's projections, O1's p orbital along the axis of Vzz holds 1.69 electrons, and the two across it 1.65 each on average; O2's p orbital along the axis of Vzz holds 1.69 electrons, and the two across it 1.65 each on average. These counts move charge from anions to cations, so they compare only between sites with like neighbours, and to about 0.03 electron. In our tests an imbalance of under 0.2 electron followed the gradient poorly.", "The gradients are those of the magnetic state, whose order, uneven filling of the orbitals or slight distortion can give a site a gradient or an asymmetry that the structure's symmetry forbids. Where it makes a site's atoms differ, the largest is given. Vzz runs from −1.92 to −1.74 at O2. An NQR line leaves out the hyperfine field of that order, which would split it.", "The remaining notes are on the crystal's structure and ground state.", "The crystal's structure is within 0.1 Å of space group R-3m.", "The magnetic order is undecided, since the lowest states are too close to rank with confidence.", "A distortion to a lower symmetry shifts atoms by up to 0.03 Å, which is averaged out in the structure that is given."]}, "run_times": {"this_property": ["r²SCAN single point with electric field gradients (16 atoms, 144 k-points, spin-polarised): 10 min on 16 vCPUs (Intel Xeon).", "r²SCAN single point (16 atoms, 144 k-points, spin-polarised): 9.9 min on 16 vCPUs (Intel Xeon).", "Together these used 5.3 vCPU-hours."]}}